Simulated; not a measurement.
{"formula": "Mg2VPt9", "space_group": "P4/mmm", "property": "magnetic ground state among collinear orders", "method": {"name": "r²SCAN", "program": "dft", "known_error": "On metals of V to Ni other than oxides and halides in our tests, it told rightly whether a magnet has a net moment or is an antiferromagnet in 82 of 96, made strong magnets' net moments 14% too large on average, and gave moments to 13 of 22 that have no magnetic order. Its competing phases and elements may have used any of our builds. Put on one zero, their energies agreed within 0.13 meV per atom in nine of ten, but about one magnetic run in fifty ended in another state."}, "notes": ["The moments are spins alone, and a site's is that within a sphere whose radius is about 0.4 of its atom's shortest bond.", "The values with spin–orbit coupling rest on a further run, with no atom moved and the spins started along c. All the others leave it out.", "Plain r²SCAN's moments in the antiferromagnetic metals that we tested were about right where the measured ones are large, but 1 to 2 μB too high where those are about 2 μB or less. Plain r²SCAN also gives moments, small or large, to many metals that have no magnetic order."], "caution": "Some of these results are doubtful; see the notes after them.", "values": {"magnetic_order": "antiferromagnetic", "kind_of_order_is_decided_in_this_method": false, "net_moment_μB_per_formula_unit": 0.0, "site_moments_μB": {"V": [1.09, -1.09]}, "with_spin_orbit": {"sizes_of_spin_moments_μB": {"V": 1.04}}, "without_it_on_the_same_k_points": {"sizes_of_spin_moments_μB": {"V": 1.09}}, "list_of_orders": [{"order": "spins opposed in all of the V–V pairs at 3.91 Å and none at 11.75 Å", "energy_meV_per_magnetic_atom": -1.4}, {"order": "parallel spins", "energy_meV_per_magnetic_atom": 0}, {"order": "the ground state's order (spins opposed in all of the V–V pairs at 3.91 Å and all at 11.75 Å)", "energy_meV_per_magnetic_atom": 1.7}, {"order": "spins opposed in 3/4 of the V–V pairs at 3.91 Å and none at 11.75 Å", "energy_meV_per_magnetic_atom": 6.1}]}, "structure": {"cell": {"a": 3.912, "c": 11.741}, "sites": [["Mg", "2g", 0, 0, 0.3351], ["V", "1a", 0, 0, 0], ["Pt", "1c", 0.5, 0.5, 0], ["Pt", "2e", 0, 0.5, 0.5], ["Pt", "2h", 0.5, 0.5, 0.3314], ["Pt", "4i", 0, 0.5, 0.1612]], "relaxed_in": "r²SCAN", "starting_structure": "a calculated one from the Alexandria database"}, "ground_state": {"method": "r²SCAN", "program": "dft", "energy_above_hull_meV_per_atom": 0}, "notes_on_the_results": {"notes": ["By their coarse meshes of k-points, the list's energies can be several meV off.", "The magnetic order is undecided, since the lowest states are too close to rank with confidence. One of them has a net moment of 0.7 μB per formula unit, and the values are for another. Spins are opposed in all of the V–V pairs at 3.91 Å and in none at 5.53 Å. The spins form alternating (111) layers, 2.7 Å apart.", "This is the lowest state found from eight collinear starts. The list's distances and energies, per V, are from rougher runs with fewer k-points, on the structure relaxed from parallel spins. With the two compared states relaxed and with the full k-points, this state lies 1.4 meV per V below parallel spins. The order that is lowest in the list ends 0.7 meV per V above this one. The list leaves out further states, from +7.9 up.", "By our own fit to the orders' energies, the couplings compete. So a non-collinear order, which this search leaves out, may be lower."]}}